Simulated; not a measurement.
{"formula": "SO3", "space_group": "P2_1/c", "property": "Seebeck coefficient against doping and temperature", "of": {"carriers": "electrons"}, "method": {"name": "Boltzmann equation at a constant relaxation time, on HSE06's bands with spin–orbit coupling, as our own script fitted them to its levels and r²SCAN's", "program": "The DFT code and BoltzTraP2 26.3.1", "known_error": "In our only tests with gaps over 1 eV in r²SCAN, on three oxides and TiCoSb, whose gaps reach 2.2 eV, it fell short of all 14 measured coefficients, typically by a third. Our checks add no k-points between the lines that a note describes, so a value can occasionally be off by several times what they show, above all where many bands cross near an edge, as in a supercell."}, "notes": ["Each mass is that of one parabolic band with as many electrons and the same conductivity or Seebeck coefficient.", "The values without an axis are for grains of all orientations side by side. In so low a symmetry the axes are the conductivity's principal ones, which are found anew at each doping and temperature.", "While one sign of carrier conducts, the coefficient depends on how the relaxation time changes with energy, and not on its length. The second set of values has scattering in proportion to the density of states, which in doped crystals missed measurements by more, nearly always falling short, and sometimes had the wrong sign.", "The highest power factor is sought among the dopings of 10¹⁷ to 10²¹ per cm³ that give the coefficient the carriers' own sign, and leave the Fermi level within 0.5 eV of the gap.", "Doping only moves the Fermi level in the static crystal's bands, which is crude at 10²¹ per cm³. Phonon drag and polarons are left out, and whether the crystal can be so doped or so heated isn't calculated.", "The remaining notes are on the crystal's structure and ground state.", "The gap in r²SCAN+rVV10 is typically 20 to 30% too narrow, by our tests."], "structure": {"cell": {"a": 6.062, "b": 4.03, "c": 8.85, "beta": 109.95}, "sites": [["S", "4e", 0.1807, 0.024, 0.295], ["O", "4e", 0.0029, 0.2268, 0.6645], ["O", "4e", 0.2868, 0.1961, 0.4403], ["O", "4e", 0.2977, 0.6472, 0.7059]], "relaxed_in": "r²SCAN+rVV10", "starting_structure": "a measured one from the Crystallography Open Database"}, "values": {"net_doping_per_cm3": [1e+18, 1e+19, 1e+20, 1e+21], "seebeck_coefficient_microvolt_per_K": {"300 K": [-458, -264, -100, -23], "600 K": [-550, -353, -169, -46], "900 K": [-604, -406, -215, -67]}, "seebeck_coefficient_with_scattering_by_density_of_states_microvolt_per_K": {"300 K": [-411, -219, -67, -3], "600 K": [-498, -302, -123, -8], "900 K": [-548, -351, -162, -18]}, "seebeck_coefficient_by_axis_microvolt_per_K": {"best conducting": {"300 K": [-458, -264, -101, -25], "600 K": [-551, -354, -170, -51], "900 K": [-606, -408, -218, -76]}, "second": {"300 K": [-458, -264, -100, -23], "600 K": [-550, -353, -168, -45], "900 K": [-603, -405, -215, -65]}, "third": {"300 K": [-458, -264, -99, -20], "600 K": [-549, -352, -167, -39], "900 K": [-601, -403, -212, -58]}}, "conductivity_over_relaxation_time_1e18_per_ohm_m_s": {"300 K": [0.036, 0.36, 3.4, 26], "600 K": [0.034, 0.34, 3.3, 25], "900 K": [0.032, 0.32, 3.1, 23]}, "conductivity_over_relaxation_time_by_axis_1e18_per_ohm_m_s": {"best conducting": {"300 K": [0.04, 0.39, 3.8, 29], "600 K": [0.038, 0.38, 3.6, 28], "900 K": [0.035, 0.35, 3.4, 27]}, "second": {"300 K": [0.039, 0.38, 3.7, 27], "600 K": [0.037, 0.36, 3.5, 26], "900 K": [0.034, 0.34, 3.3, 25]}, "third": {"300 K": [0.03, 0.3, 2.8, 21], "600 K": [0.028, 0.28, 2.7, 19], "900 K": [0.026, 0.26, 2.5, 18]}}, "fermi_level_above_the_conduction_band_bottom_eV": {"300 K": [-0.07, -0.01, 0.09, 0.4], "600 K": [-0.2, -0.08, 0.07, 0.39], "900 K": [-0.35, -0.17, 0.03, 0.38]}, "conductivity_mass_in_electron_masses": {"300 K": [0.78, 0.79, 0.82, 1.1], "600 K": [0.83, 0.83, 0.86, 1.1], "900 K": [0.88, 0.89, 0.91, 1.2]}, "seebeck_mass_in_electron_masses": {"300 K": [0.76, 0.76, 0.78, 0.77], "600 K": [0.77, 0.78, 0.78, 0.77], "900 K": [0.78, 0.78, 0.79, 0.77]}, "highest_power_factor_over_relaxation_time_1e10_W_per_m_K2_s": {"300 K": 3.6, "600 K": 9.6, "900 K": 16}, "doping_at_that_power_factor_per_cm3": {"300 K": 6e+19, "600 K": 2e+20, "900 K": 2e+20}, "seebeck_coefficient_at_that_power_factor_microvolt_per_K": {"300 K": -135, "600 K": -140, "900 K": -150}, "gap_of_these_bands_eV": 7.49}, "ground_state": {"method": "r²SCAN+rVV10", "program": "dft", "energy_above_hull_meV_per_atom": 0, "magnetic_order": "none"}, "notes_on_the_results": {"notes": ["The bands are r²SCAN's, corrected by a fit to HSE06's own levels at 50 k-points. Near the edges the fit misses a point that is left out of it by about 2 meV, on average.", "The bands have a gap of 7.49 eV, against a gap of 6.16 eV in r²SCAN with spin–orbit coupling.", "Within 0.3 eV of their bottom, the conduction bands have minima at Γ (one valley).", "The sums count the calculated bands' states within 1.2 eV of the band edges, with BoltzTraP2's limit on the Fermi function's argument (fd._FD_XMAX) set to 60. For the second set, our script finds the mean squared velocity at each energy in bins of 0.005 meV, on up to eight randomly shifted k-meshes.", "BoltzTraP2 interpolated the bands from 424 k-points that symmetry leaves distinct, and misses further points near the edges by about 1 meV. The crystal's lattice planes lie up to 8.3 Å apart, so each k-point near a band edge was put on a line of 16 across the zone, at right angles to those planes. As a check, the sums were repeated with lines of half as many, and with a Fourier series that is smoother from one line to the next, each time with other random shifts. That changes the given tables of Seebeck coefficients and conductivities by 5% or less, with a coefficient's size taken as at least 86 μV/K and at most 500.", "The remaining notes are on the crystal's structure and ground state.", "Its volume ends 8% smaller than in the measured structure from which it began. The calculation leaves out thermal and zero-point expansion."]}, "run_times": {"this_property": ["r²SCAN single point (16 atoms, 50 k-points): 6 s on 4 vCPUs (AMD EPYC).", "r²SCAN single point (16 atoms, 200 k-points): 3 s on 16 vCPUs (AMD EPYC).", "r²SCAN single point with band energies (16 atoms, 50 k-points, bands at 112 k-points): 5 s on 16 vCPUs (AMD EPYC).", "r²SCAN single point with band energies (16 atoms, 50 k-points, bands at 21 k-points): 8 s on 4 vCPUs (AMD EPYC).", "r²SCAN+SOC single point with band energies, 6 runs (16 atoms, 50 k-points): from 38 s (bands at 8 k-points) to 2.8 min (bands at 102 k-points) on 16 vCPUs, summing to 11 min.", "Gaussian-process model of a hybrid's correction to the bands, 3 runs: 1 to 2 s each on 4 vCPUs (AMD EPYC), summing to 4 s.", "HSE06+SOC single point with band energies, 2 runs (16 atoms, 18 k-points, light settings): 5.1 min (bands at 19 k-points) and 6.2 min (bands at 23 k-points) on 16 vCPUs (AMD EPYC).", "BoltzTraP2, band interpolation and Boltzmann transport, 3 runs (16 atoms, 14 bands): from 42 s (216 irreducible k-points) to 49 s (424 irreducible k-points) on 4 vCPUs (AMD EPYC), summing to 2.3 min.", "BoltzTraP2, band interpolation and search for valleys (16 atoms, 14 bands, 124 irreducible k-points): 3 s on 4 vCPUs (AMD EPYC).", "Together these used 6.3 vCPU-hours."]}}